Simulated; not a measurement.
{"formula": "Sr2ZnBiP", "space_group": "P2_1/m", "property": "point defect", "of": {"defect": "C on Bi's site"}, "method": {"name": "r²SCAN+rVV10 supercell at one k-point, searched from several starting structures in PBEsol, corrected for its size, and set against HSE06's band edges", "program": "VASP 6.6.1, with our DFT code for the band edges and the permittivity, and pydefect 0.10.1 for the correction", "known_error": "Twenty-four acceptors' levels were 0.26 eV from measured ones on average, and mostly too deep; formation energies were 0.5 eV off for Schottky and Frenkel pairs, nearly all in halides, and a like calculation of neutral oxygen vacancies was 0.8 eV off."}, "notes": ["Charges from +1 to −1 were calculated, in a supercell of 50 atoms whose images lie 11.2 Å apart. There, at one mean-value k-point, away from Γ, VASP relaxed ten defect structures with PBEsol, and then, with r²SCAN+rVV10, the best at each charge that the defect held. A relaxation stops, often at its first step in the second functional, once it is predicted to gain under 4 meV more in the first or 8 meV in the second, and that gain is counted. One that runs out of steps may have up to 50 meV left. The size correction (after Kumagai and Oba) uses a static permittivity of 13 to 20 by axis.", "Only the nearest neighbours are listed, so longer bonds may be left out.", "The remaining notes are on the crystal's structure and ground state.", "Without spin–orbit coupling, the gap in r²SCAN+rVV10 of a compound of Pb, Bi or Po can be far wider than the real one, as it is in PbTe and Bi₂Te₃.", "With spin–orbit coupling a gap in r²SCAN+rVV10 is usually too narrow, so it needn't be nearer the real one than the gap without."], "structure": {"cell": {"a": 7.585, "b": 4.484, "c": 9.378, "beta": 106.74}, "sites": [["Sr", "2e", 0.1946, 0.25, 0.3932], ["Sr", "2e", 0.2259, 0.25, 0.9733], ["Zn", "2e", 0.5191, 0.25, 0.74], ["Bi", "2e", 0.6938, 0.25, 0.3014], ["P", "2e", 0.8286, 0.25, 0.8235]], "relaxed_in": "r²SCAN+rVV10", "starting_structure": "a calculated one from the Alexandria database"}, "values": {"host_band_gap_eV": 0.84, "stable_charges": [0, -1], "transition_levels": [{"charges": "0/-1", "above_valence_band_eV": 0.01, "below_conduction_band_eV": 0.83, "kind": "shallow acceptor"}], "formation_energy_with_fermi_level_at_valence_band_top_eV": {"+1": 3.95, "0": 3.8, "-1": 3.81}, "formation_energy_with_fermi_level_in_mid_gap_eV": 3.39, "growth_for_these_energies": {"favours_the_defect": "most", "chemical_potentials_from_elements_at_0_K_eV": {"C": 0.0, "Bi": -0.58}, "in_equilibrium_with": ["elemental C", "solid Sr₄Bi₃ (structure by analogy)", "solid Sr₄Zn₅₁ from the Materials Project", "solid Sr₂ZnP₂ from Alexandria", "solid SrZn₂P₂ from the Materials Project"]}}, "ground_state": {"method": "r²SCAN+rVV10", "program": "our DFT code", "energy_above_hull_meV_per_atom": 3, "magnetic_order": "none"}, "notes_on_the_results": {"notes": ["Aligned by the mean electrostatic potential, HSE06's valence-band top lies 0.18 eV below r²SCAN+rVV10's, and its conduction-band bottom 0.12 eV above r²SCAN+rVV10's, whose gap is 0.54 eV with the supercell's settings. These values leave out spin–orbit coupling, which narrows the ground state's gap by 0.14 eV. Unless it is said below, a deep level stays put while those edges move, so its depth changes by that edge's shift.", "The level (0/−1) is shallow: no deeper state of its hole was found by a search that began in PBEsol, and a hydrogen-like model with a calculated band mass of 0.16 free-electron masses binds it by under 0.01 eV. No positive state was found to be stable in the gap (though the crossing (+1/−1) lies only 0.07 eV inside the valence band).", "At a charge of −1, it has 2 Zn at 1.98 Å and 3 Sr at 2.94 to 2.97 Å, where Bi had 2 Zn at 2.73 Å and 5 Sr at 3.54 to 3.64 Å (of which 2 Sr are now 4.08 Å away), and lies 0.6 Å off the site, and 2 Zn atoms have moved 0.9 Å towards the defect's site.", "At a charge of +1 it or the atoms near it can rearrange, but the best such structure that was found misses being stable by 0.15 eV where it comes nearest: it has 2 Zn at 1.88 to 2.00 Å and 3 Sr at 2.75 to 2.98 Å, where Bi had 2 Zn at 2.73 Å and 5 Sr at 3.54 to 3.64 Å (of which 2 Sr are now 4.08 to 4.25 Å away), and lies 1.0 Å off the site, and one Zn atom has moved 1.8 Å towards the defect's site, and one Bi and one P have formed a bond of 2.83 Å.", "These energies put the crystal 3 meV per atom above its competing phases of other formulas, which is within the functional's error, so it is taken as level with them, which narrows the chemical potentials' range or fixes them."]}, "run_times": {"this_property": ["Our DFT code, r²SCAN single point, 2 runs (10 atoms): 10 s (36 k-points) and 22 s (120 k-points) on 4 vCPUs (AMD EPYC).", "Our DFT code, r²SCAN single point with band energies (10 atoms, 72 k-points, bands at 134 k-points): 13 s on 16 vCPUs (AMD EPYC).", "Our DFT code, r²SCAN single point with band energies, 2 runs (10 atoms, 72 k-points): 16 s (bands at 16 k-points) and 16 s (bands at 15 k-points) on 4 vCPUs (AMD EPYC).", "Our DFT code, HSE06 single point with band energies (10 atoms, 50 k-points, bands at 1 k-point): 1.7 min on 16 vCPUs (AMD EPYC).", "Our DFT code, r²SCAN single point with band energies (10 atoms, 72 k-points, bands at 4 k-points): 19 s on 4 vCPUs (Intel Xeon).", "Our DFT code, r²SCAN DFPT Γ-point phonons, permittivity and Born charges with their ground state (10 atoms, 120 k-points, further k-points of its own for the field's response): 1.9 min on 16 vCPUs (AMD EPYC).", "pydefect, finite-size charge corrections, 13 runs: 2 s each on 4 vCPUs, summing to 26 s.", "Its runs, timed or not, include those on the perfect crystal, and any on an element, but not those behind its hull of competing phases."]}}